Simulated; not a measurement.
{"formula": "NaMnF3", "space_group": "Pnma", "property": "relaxed structure and ground state", "method": {"name": "MS2", "program": "VASP 6.6.1", "in_general": "The crystal is relaxed with density functional theory in VASP, a plane-wave PAW code, using MS2, a meta-GGA functional, with spin. DFT starts from a learned potential's guess (PET-MAD or PET-OMat) where that lies near the starting structure, and from the starting structure too where the guess goes far. A few collinear magnetic orders are tried wherever a moment survives, and the relaxation keeps the starting symmetry unless such an order lowers it. All this is at 0 K, for perfectly ordered crystals, without zero-point energy, spin–orbit coupling, a Hubbard U or long-range dispersion forces. VASP gives the energies, forces and stresses, and our own optimiser moves the atoms and the cell, with the stress corrected for the finite cutoff. In our tests, runs on one structure settled in states up to 0.17 eV per atom apart, and volumes were up to 8% too small."}, "values": {"volume_Å3_per_atom": 12.61, "density_g_per_cm3": 3.55, "formation_energy_eV_per_atom": -2.569, "band_gap_eV": 2.58, "least_direct_gap_eV": 2.69, "magnetic_order": "antiferromagnetic", "net_spin_moment_μB_per_formula_unit": 0.0, "largest_atomic_spin_moment_μB": 4.18}, "structure": {"cell": {"a": 5.745, "b": 7.966, "c": 5.509}, "sites": [["Na", "4c", 0.0607, 0.25, 0.5176], ["Mn", "4a", 0, 0, 0], ["F", "4c", 0.4428, 0.25, 0.3765], ["F", "8d", 0.196, 0.5655, 0.3085]], "relaxed_in": "MS2", "starting_structure": "a measured one from the Crystallography Open Database", "before_relaxation": {"space_group": "Pnma", "cell": {"a": 5.747, "b": 8.004, "c": 5.548}, "sites": [["Na", "4c", 0.0532, 0.25, 0.4926], ["Mn", "4a", 0, 0, 0], ["F", "4c", 0.4466, 0.25, 0.3792], ["F", "8d", 0.1935, 0.5578, 0.3124]]}}, "measured": ["Measured at an unlisted temperature: a = 5.747 Å, b = 8.004 Å and c = 5.548 Å (Ricerca Scientifica 39, 21, 1969; COD 1527946). The relaxed volume is 1.2% smaller. In the measured cell, the relaxed fractional coordinates put every atom within 0.15 Å of its measured place."], "notes_on_the_results": {"notes": ["Relaxed NaMnF₃: space group Pnma, 20 atoms in the primitive cell, 12.61 Å³ per atom, 3.55 g/cm³", "Neighbours: Na has 8 F at 2.27 to 2.87 Å [1 more F at 3.41 Å]. Mn has 6 F (2 at 2.10, 2 at 2.11 and 2 at 2.13 Å) [MnF₆ octahedron, angles 87 to 93°]. F1 has 2 Mn at 2.13 Å and 2 Na at 2.27 and 2.33 Å. F2 has 2 Mn at 2.10 and 2.11 Å and 3 Na (1 at 2.29, 1 at 2.58 and 1 at 2.87 Å). The shortest Na–Mn distance is 3.22 Å, Na–Na 3.85 Å and Mn–Mn 3.98 Å.", "Formation energy: −2.569 eV per atom, from bcc Na (space group Im-3m), antiferromagnetic distorted δ-Mn (space group I4/mmm, not its usual form) and F₂ molecules.", "Magnetism: antiferromagnetic, with no net moment. Spins are opposed in all of the Mn–Mn pairs at 3.98 Å and in none at 5.51 Å. The spins form alternating (110) layers, 2.3 Å apart. The pairs that F bridges at over 140° are Mn–F–Mn at 3.98 Å (142°), all opposed. The moments within atomic spheres, whose radii are about 0.4 of each atom's shortest bond and so grow with it, are Mn ±4.18 μB.", "This is the lowest state found from 17 collinear starts. On the structure relaxed from parallel spins, rougher runs with fewer k-points give the states these energies in meV per Mn, by the share of Mn–Mn pairs that are opposed: this order (all at 3.98 Å, none at 5.51 Å and none at 5.63 Å), −38; 5/6 at 3.98 Å, none at 5.51 Å and half at 5.63 Å, −33; 2/3 at 3.98 Å, none at 5.51 Å and all at 5.63 Å, −27; 2/3 at 3.98 Å, none at 5.51 Å and half at 5.63 Å, −24; parallel, 0. With the full k-points, and relaxed only where that promised a gain, this state lies 38 meV per Mn below parallel spins. Relaxing this order promised next to no gain, so its structure is the one to which the parallel start relaxed. The list leaves out further states, from −22 up.", "Band gap (MS2): 2.58 eV, indirect, from the zone-boundary point k = (0, 0.5, 0.5) to Γ. The least direct gap is 2.69 eV, at Γ. Here k is in the reciprocal axes of the conventional cell."]}, "run_times": {"this_calculation": ["VASP, MS2 single point, 7 runs (20 atoms, spin-polarised, light settings): from 5.8 min to 9.7 min (both of those: 24 k-points) on 4 vCPUs, summing to 51 min.", "VASP, MS2 single point, 15 runs (spin-polarised): from 3.8 min (20 atoms, 24 k-points, light settings) to 17 min (20 atoms, 90 k-points) on 16 vCPUs, summing to 2.7 h.", "The learned potential PET-OMat, finite-difference Hessian to precondition DFT's relaxation (20 atoms): 18 s on 4 vCPUs (AMD EPYC).", "VASP, MS2 relaxation (20 atoms, 24 k-points, spin-polarised, 4 steps): 17 min on 16 vCPUs (AMD EPYC).", "VASP, MS2 single point with band energies (20 atoms, 90 k-points, bands at 112 k-points, spin-polarised): 34 min on 16 vCPUs (Intel Xeon).", "Together these used 61 vCPU-hours."]}}